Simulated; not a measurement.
{"formula": "C5H3BrO2", "space_group": "Pna2_1", "property": "band gap", "method": {"name": "HSE06, without phonons or spin–orbit coupling, but for the values that name the coupling", "program": "dft", "known_error": ""}, "notes": ["Coordinates of k are in the reciprocal axes of the conventional cell."], "structure": {"cell": {"a": 10.482, "b": 12.927, "c": 3.88}, "sites": [["C", "4a", 0.0201, 0.1804, 0], ["C", "4a", 0.1025, 0.2624, 0.1135], ["C", "4a", 0.1594, 0.0649, 0.3058], ["C", "4a", 0.2078, 0.2445, 0.3088], ["C", "4a", 0.238, 0.1418, 0.4068], ["H", "4a", 0.1695, 0.9834, 0.3639], ["H", "4a", 0.1785, 0.6259, 0.0619], ["H", "4a", 0.2313, 0.8073, 0.8916], ["O", "4a", 0.0547, 0.0829, 0.1154], ["O", "4a", 0.074, 0.8138, 0.3182], ["Br", "4a", 0.0584, 0.3968, 0.9679]], "relaxed_in": "r²SCAN+rVV10", "starting_structure": "a measured one from the Crystallography Open Database"}, "values": {"band_gap_eV": 3.6, "gap_type": "indirect", "valence_top_at": "zone-boundary point k = (0, 0.5, 0.5)", "conduction_bottom_at": "Γ", "least_direct_gap_eV": 3.87, "least_direct_gap_at": "Γ", "band_gap_with_spin_orbit_eV": 3.6}, "ground_state": {"method": "r²SCAN+rVV10", "program": "dft", "energy_above_hull_meV_per_atom": 316, "band_gap_eV": 2.82, "magnetic_order": "none"}, "notes_on_the_results": {"notes": ["Spin–orbit coupling doesn't change the gap in r²SCAN on this structure, and so is taken not to change HSE06's."]}, "run_times": {"this_property": ["HSE06 single point with band energies (44 atoms, 24 k-points, bands at 4 k-points): 42 s on 32 vCPUs (Intel Xeon).", "r²SCAN single point (44 atoms, 20 k-points): 29 s on 4 vCPUs (Intel Xeon).", "r²SCAN single point (44 atoms, 84 k-points): 24 s on 16 vCPUs (Intel Xeon).", "r²SCAN single point with band energies, 2 runs (44 atoms, 20 k-points): 7 s (bands at 8 k-points) and 25 s (bands at 43 k-points) on 16 vCPUs (Intel Xeon).", "r²SCAN+SOC single point with band energies (44 atoms, 20 k-points, with a search for the band edges over many further k-points): 1.9 min on 16 vCPUs (Intel Xeon).", "Together these used 70 vCPU-minutes.", "Of these, the runs added for a study of the band edges with spin–orbit coupling (methods run: r²SCAN, r²SCAN+SOC) used 48 vCPU-minutes.", "A calculation may also rest on runs that weren't added for it."]}}